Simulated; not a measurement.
{"formula": "Zr5NiZn4", "space_group": "P4/mmm", "property": "magnetic ground state among collinear orders", "method": {"name": "r²SCAN", "program": "dft", "known_error": "On metals of V to Ni other than oxides and halides in our tests, it told rightly whether a magnet has a net moment or is an antiferromagnet in 82 of 96, made strong magnets' net moments 14% too large on average, and gave moments to 13 of 22 that have no magnetic order. Its competing phases and elements may have used any of our builds. Put on one zero, their energies agreed within 0.13 meV per atom in nine of ten, but about one magnetic run in fifty ended in another state."}, "notes": ["The moments are spins alone, and a site's is that within a sphere whose radius is about 0.4 of its atom's shortest bond.", "A label such as Zr3 counts that element's sites, in the structure's order.", "Plain r²SCAN's moments in the antiferromagnetic metals that we tested were about right where the measured ones are large, but 1 to 2 μB too high where those are about 2 μB or less. Plain r²SCAN also gives moments, small or large, to many metals that have no magnetic order."], "caution": "Some of these results are doubtful; see the notes after them.", "values": {"magnetic_order": "antiferromagnetic", "kind_of_order_is_decided_in_this_method": false, "net_moment_μB_per_formula_unit": 0.0, "site_moments_μB": {"Zr3": [0.27, -0.27], "Ni": [0.54, -0.54]}, "list_of_orders": [{"order": "the ground state's order (spins opposed in none of the Ni–Ni pairs at 3.29 Å and all of the Zr3–Zr3 pairs at 13.47 Å)", "energy_meV_per_magnetic_atom": -2.1}, {"order": "parallel spins", "energy_meV_per_magnetic_atom": 0}, {"order": "spins opposed in all of the Ni–Ni pairs at 3.29 Å (no moment on Zr and 0.7 μB on Ni)", "energy_meV_per_magnetic_atom": 9.1}]}, "structure": {"cell": {"a": 3.293, "c": 16.573}, "sites": [["Zr", "1a", 0, 0, 0], ["Zr", "2g", 0, 0, 0.2031], ["Zr", "2g", 0, 0, 0.4065], ["Ni", "1d", 0.5, 0.5, 0.5], ["Zn", "2h", 0.5, 0.5, 0.1014], ["Zn", "2h", 0.5, 0.5, 0.3046]], "relaxed_in": "r²SCAN", "starting_structure": "a calculated one from the Alexandria database"}, "ground_state": {"method": "r²SCAN", "program": "dft", "energy_above_hull_meV_per_atom": 40}, "notes_on_the_results": {"notes": ["By their coarse meshes of k-points, the list's energies can be several meV off.", "The magnetic order is undecided, since the lowest states are too close to rank with confidence. One of them has a net moment of 1.4 μB per formula unit, and the values are for another. Spins are parallel out to 13.17 Å, and opposed in all of the Zr3–Zr3 pairs at 13.47 Å and in none at 13.53 Å. The spins form (001) layers 1.6 to 13.5 Å apart, three up and three down.", "This is the lowest state found from 14 collinear starts. The list's distances and energies, per magnetic atom, are from rougher runs with fewer k-points, on the structure relaxed from parallel spins. With the full k-points, and relaxed only where that promised a gain, this state lies 1.9 meV per magnetic atom below parallel spins. Relaxing this order promised next to no gain, so its structure is the one to which the parallel start relaxed. The list leaves out further states, from +14.1 up. The atoms that count as magnetic here are 2/5 of the Zr and all of the Ni."]}}